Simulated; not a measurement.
{"material": "amorphous SiO₂/largely crystalline HfO₂ with an oxide layer of 75% B and 25% Sm", "family": "dipole layers between amorphous silica and largely crystalline hafnia", "design": {"dopant": "Sm", "codopant": "B", "share": 75}, "added_cations_1e14_per_cm2": {"B": 5.44, "Sm": 1.81}, "method": "Learned potentials made this structure. NEP89 quenched the two films, and PET-MAD relaxed them, and then, with every mass set to 25 u, melted the middle of the stack at 5000 K, held it at 3200 K for 4.5 ps, cooled it to 1400 K in 9 ps and then to 100 K, and relaxed it. r²SCAN in our DFT code at 500 eV (PAW, Γ point, dipole correction) then relaxed it for up to 12 steps, towards 0.12 eV/Å. Atoms tagged 0 stayed where the potentials put them, and those tagged 2 moved as one body. The undoped stacks' and crystalline oxides' values were calculated beforehand in our DFT code, with the same PAW files. A threshold shift is the vacuum step of a blank, which is the same stack with a layer of HfO₂, less this stack's. The learned potential is poor for open 4f shells, so it melted Y in place of Sm, and only the DFT relaxation tells the two apart. There Sm is trivalent, with its 4f electrons held in the core, so their levels are left out of the gap.", "check_against_measurements": "This method missed its check: for six elements, differences between mean shifts were 0.32 V off, where 0.25 was allowed and predicting no change gives 0.44. That supports a large change's direction, and not its size. The other quantities are unchecked. No measured shift was compared for B. No measured shift was compared for Sm.", "limits": "There is no silicon channel, gate metal or fixed charge, and the layer was put at the interface by hand. The potentials have no explicit long-range electrostatics. PET-MAD's energies favour large dipoles more than r²SCAN's do, so it probably exaggerates differences between layers. The slab's free faces can set its gap. The melt's height is fixed by an assumed volume for each oxide, which the added thickness mostly repeats.", "note": "This is one small glass. Its step scatters from glass to glass by 0.6 to 1.2 V, depending on the layer, so only the mean of many is a prediction. A state's shares are as our DFT code divides it among the atoms, and another division would give other shares.", "caution": "Some of these results are doubtful; see the notes after them.", "zero_of_the_shifts": "The blank only adds HfO₂ to HfO₂, which should shift nothing, yet its vacuum step lies 0.26 ± 0.05 V from that of the stack with no layer, for an unknown cause. So the zero of these shifts is unsure by about that much, and those from the blank were mostly more negative than the measured ones. This layer's mean shift is negative from the blank and positive from the stack with no layer, so the calculation doesn't show which way it moves a threshold.", "threshold_shift_of_all_cells_V": {"mean": -0.208, "standard_error": 0.078, "cells": 127, "mean_from_the_stack_with_no_layer": 0.052}, "r2SCAN": {"vacuum_step_hafnia_less_silica_eV": -1.184, "slab_gap_eV": 4.291, "highest_filled_state_shares": {"O": 0.94, "Si": 0.0, "Hf": 0.02, "B": 0.02, "Sm": 0.01}, "lowest_empty_state_shares": {"O": 0.44, "Si": 0.0, "Hf": 0.53, "B": 0.0, "Sm": 0.02}, "threshold_shift_V": -0.046, "largest_force_left_eV_per_angstrom": 0.112, "dopants": {"B": {"effective_coordination_number": 2.91, "oxygen_bond_angstrom": 1.372, "share_of_its_oxygens_on_Si": 0.18, "share_of_its_oxygens_on_Hf": 0.59}, "Sm": {"effective_coordination_number": 5.16, "oxygen_bond_angstrom": 2.313, "share_of_its_oxygens_on_Si": 0.22, "share_of_its_oxygens_on_Hf": 0.44}}, "Si_O_Si_bridges": 45, "oxygens_on_one_Si": 6, "O_O_bonds": 0}, "structure_from_the_learned_potentials": {"cell_angstrom": [10.5, 10.5, 29.0], "elements": "O Si O O Si Si O O O O O Si O Si O Si O O Si O O O O Si Si O Si O Si O Si O O O Si Si O O Si O O O Si O Si O Si Si Si O O O Si Si O O O Si O O O O O O O Si O O O O O O O O O Hf Hf O O O O O O O O Hf O O O O O O O Hf O O O O O O Hf Hf O O O O Hf O Hf Hf O O O Hf Hf O O O O Hf O O O Hf O Hf O O O Hf Hf Hf O Hf O Hf O Hf Hf Hf Hf O O Hf O O B O B O O O Sm O Sm O B O B B O B O O", "tags": "10000011001001100010110110111100101010111001000100110000111000100000101021221112222212211222121221111221111112211112122111212222222222111122111111111111111111111111", "positions_angstrom": [[8.34, 9.499, 9.724], [5.124, 1.172, 6.329], [5.323, 3.706, 8.667], [8.865, 1.651, 6.032], [7.66, 2.62, 6.551], [10.136, 1.412, 7.002], [7.199, 1.503, 13.11], [3.583, 0.664, 10.391], [8.237, 4.099, 6.299], [4.528, 6.225, 8.673], [10.144, 9.53, 11.809], [8.641, 9.618, 8.159], [7.549, 8.554, 5.308], [3.261, 1.258, 11.88], [1.911, 0.472, 12.376], [0.167, 6.698, 8.693], [8.772, 8.165, 7.457], [3.753, 8.69, 9.134], [2.913, 9.995, 9.483], [9.89, 0.076, 7.881], [9.189, 2.866, 10.766], [2.872, 2.82, 11.963], [0.75, 8.021, 7.897], [9.738, 7.996, 11.477], [0.857, 10.42, 11.245], [2.434, 0.303, 8.193], [7.209, 8.834, 10.698], [8.124, 7.886, 11.652], [2.266, 4.012, 11.066], [3.425, 4.516, 10.114], [5.025, 7.752, 8.718], [9.002, 6.321, 5.489], [6.195, 1.848, 10.46], [10.246, 2.674, 8.031], [7.791, 1.304, 14.629], [6.013, 2.256, 8.864], [8.451, 2.594, 15.454], [3.163, 4.462, 7.27], [10.39, 2.525, 9.721], [9.997, 2.859, 13.126], [6.496, 9.982, 11.547], [3.552, 1.296, 5.949], [1.809, 5.321, 6.968], [8.347, 1.566, 18.644], [9.44, 5.14, 6.517], [1.423, 5.681, 8.521], [2.34, 0.419, 6.583], [0.353, 5.578, 12.686], [8.935, 7.883, 5.849], [7.305, 10.165, 7.435], [1.693, 9.377, 10.332], [6.604, 1.103, 15.763], [4.047, 4.688, 8.662], [1.264, 8.144, 6.348], [5.156, 1.198, 7.967], [0.493, 4.634, 6.247], [6.173, 7.958, 9.841], [6.179, 1.031, 11.902], [0.375, 1.058, 10.214], [9.471, 5.82, 7.995], [0.996, 1.225, 6.178], [10.416, 8.448, 5.444], [10.383, 7.16, 12.708], [2.024, 6.709, 6.101], [6.22, 2.295, 5.839], [6.49, 9.203, 6.387], [7.465, 2.416, 8.155], [5.609, 8.139, 7.242], [10.244, 7.238, 10.14], [2.268, 9.375, 6.061], [1.088, 3.526, 10.098], [5.518, 10.246, 5.652], [4.32, 4.98, 23.642], [10.162, 7.573, 17.514], [6.804, 10.229, 21.875], [8.279, 3.23, 23.262], [9.024, 6.001, 18.186], [5.801, 8.322, 19.918], [9.628, 4.855, 11.915], [1.554, 3.226, 21.876], [4.322, 8.478, 23.639], [6.802, 3.231, 21.879], [9.527, 3.238, 21.674], [4.322, 1.479, 23.639], [2.227, 6.471, 18.842], [5.69, 4.98, 22.169], [4.28, 10.232, 21.682], [2.636, 1.164, 16.639], [0.233, 2.989, 17.758], [1.555, 6.726, 21.878], [1.88, 1.474, 23.689], [9.574, 1.482, 23.628], [7.165, 5.586, 14.264], [0.441, 4.977, 22.161], [4.69, 7.609, 17.392], [7.134, 8.481, 23.69], [1.879, 4.974, 23.691], [10.268, 8.802, 15.395], [3.913, 4.81, 18.03], [5.31, 1.453, 20.047], [4.519, 3.258, 19.456], [0.444, 8.476, 22.159], [4.276, 6.732, 21.684], [5.344, 4.992, 20.052], [7.852, 9.201, 19.162], [10.426, 4.981, 19.386], [1.48, 1.331, 18.151], [9.273, 5.273, 16.407], [4.34, 6.659, 19.143], [0.445, 1.476, 22.158], [7.135, 1.479, 23.689], [0.203, 10.287, 17.999], [4.466, 9.319, 15.581], [9.421, 10.286, 19.515], [4.12, 4.051, 16.01], [1.88, 8.478, 23.69], [7.944, 8.536, 15.174], [6.804, 6.729, 21.88], [1.557, 10.227, 21.873], [7.2, 2.749, 17.125], [6.305, 4.311, 16.137], [4.22, 2.441, 14.96], [9.573, 4.982, 23.635], [9.468, 3.075, 19.447], [9.575, 8.478, 23.63], [8.28, 6.728, 23.263], [4.275, 3.235, 21.684], [9.527, 6.73, 21.674], [7.133, 4.979, 23.692], [3.025, 3.225, 23.268], [8.281, 10.228, 23.26], [5.692, 1.479, 22.168], [9.53, 10.23, 21.674], [3.027, 10.226, 23.265], [0.178, 8.674, 20.058], [4.509, 0.805, 16.023], [0.16, 1.48, 20.044], [1.652, 8.529, 18.746], [3.026, 6.726, 23.268], [5.693, 8.48, 22.167], [4.479, 10.104, 19.598], [8.947, 0.171, 14.723], [7.992, 4.118, 18.503], [1.768, 4.616, 18.174], [5.19, 2.482, 17.591], [2.532, 2.989, 19.155], [0.369, 8.295, 16.522], [1.69, 8.433, 16.754], [8.981, 9.358, 15.139], [7.315, 6.926, 18.716], [4.699, 1.063, 12.604], [2.601, 0.02, 19.164], [10.481, 3.544, 15.267], [5.067, 9.97, 17.686], [8.877, 6.662, 14.665], [1.768, 5.232, 12.01], [7.04, 8.14, 19.25], [3.388, 8.357, 19.773], [9.578, 3.454, 12.0], [4.741, 8.843, 16.816], [0.303, 5.369, 14.268], [6.141, 5.162, 14.976], [2.042, 4.278, 16.245], [4.802, 5.382, 14.755]]}, "structure_after_r2SCAN": {"cell_angstrom": [10.5, 10.5, 29.0], "elements": "O Si O O Si Si O O O O O Si O Si O Si O O Si O O O O Si Si O Si O Si O Si O O O Si Si O O Si O O O Si O Si O Si Si Si O O O Si Si O O O Si O O O O O O O Si O O O O O O O O O Hf Hf O O O O O O O O Hf O O O O O O O Hf O O O O O O Hf Hf O O O O Hf O Hf Hf O O O Hf Hf O O O O Hf O O O Hf O Hf O O O Hf Hf Hf O Hf O Hf O Hf Hf Hf Hf O O Hf O O B O B O O O Sm O Sm O B O B B O B O O", "tags": "10000011001001100010110110111100101010111001000100110000111000100000101021221112222212211222121221111221111112211112122111212222222222111122111111111111111111111111", "positions_angstrom": [[8.338, 9.455, 9.726], [5.124, 1.172, 6.329], [5.323, 3.706, 8.667], [8.865, 1.651, 6.032], [7.66, 2.62, 6.551], [10.136, 1.412, 7.002], [7.036, 1.301, 13.024], [3.507, 0.651, 10.393], [8.237, 4.099, 6.299], [4.528, 6.225, 8.673], [10.085, 9.515, 11.821], [8.641, 9.618, 8.159], [7.549, 8.554, 5.308], [3.18, 1.226, 11.89], [1.794, 0.494, 12.361], [0.167, 6.698, 8.693], [8.772, 8.165, 7.457], [3.753, 8.69, 9.134], [2.874, 9.977, 9.48], [9.89, 0.076, 7.881], [9.038, 3.078, 10.508], [2.905, 2.801, 11.923], [0.75, 8.021, 7.897], [9.767, 7.966, 11.492], [0.756, 10.433, 11.224], [2.434, 0.303, 8.193], [7.214, 8.744, 10.67], [8.13, 7.816, 11.673], [2.244, 3.985, 11.067], [3.372, 4.541, 10.1], [5.025, 7.752, 8.718], [9.002, 6.321, 5.489], [6.132, 1.784, 10.438], [10.246, 2.674, 8.031], [7.207, 0.856, 14.576], [6.013, 2.256, 8.864], [7.862, 2.077, 15.457], [3.163, 4.462, 7.27], [10.328, 2.558, 9.69], [9.578, 2.809, 12.87], [6.372, 9.849, 11.444], [3.552, 1.296, 5.949], [1.809, 5.321, 6.968], [7.522, 1.168, 18.433], [9.44, 5.14, 6.517], [1.423, 5.681, 8.521], [2.34, 0.419, 6.583], [0.238, 5.531, 12.718], [8.935, 7.883, 5.849], [7.305, 10.165, 7.435], [1.604, 9.412, 10.292], [5.848, 0.71, 15.484], [4.047, 4.688, 8.662], [1.264, 8.144, 6.348], [5.156, 1.198, 7.967], [0.493, 4.634, 6.247], [6.215, 7.847, 9.804], [6.041, 0.888, 11.811], [0.175, 1.084, 10.267], [9.471, 5.82, 7.995], [0.996, 1.225, 6.178], [10.416, 8.448, 5.444], [10.479, 7.136, 12.662], [2.024, 6.709, 6.101], [6.22, 2.295, 5.839], [6.49, 9.203, 6.387], [7.465, 2.416, 8.155], [5.609, 8.139, 7.242], [10.215, 7.248, 10.119], [2.268, 9.375, 6.061], [1.064, 3.478, 10.116], [5.518, 10.246, 5.652], [3.457, 4.554, 23.367], [9.529, 7.09, 17.36], [5.942, 9.803, 21.599], [7.416, 2.804, 22.986], [8.227, 5.577, 17.857], [4.996, 7.883, 19.628], [9.428, 4.961, 11.873], [0.692, 2.8, 21.6], [3.459, 8.052, 23.363], [5.939, 2.804, 21.603], [8.664, 2.812, 21.399], [3.46, 1.053, 23.364], [1.453, 6.031, 18.597], [4.827, 4.554, 21.894], [3.417, 9.805, 21.406], [1.86, 0.689, 16.406], [-0.522, 2.596, 17.536], [0.692, 6.3, 21.602], [1.017, 1.048, 23.414], [8.712, 1.055, 23.352], [6.413, 4.914, 13.795], [-0.422, 4.551, 21.885], [3.886, 7.168, 17.11], [6.271, 8.055, 23.414], [1.016, 4.548, 23.415], [9.415, 8.122, 15.168], [3.15, 4.377, 17.796], [4.478, 1.016, 19.768], [3.72, 2.83, 19.204], [-0.419, 8.049, 21.883], [3.413, 6.306, 21.408], [4.554, 4.565, 19.794], [6.997, 8.833, 18.829], [9.626, 4.572, 19.124], [0.669, 0.881, 17.886], [8.464, 4.957, 16.042], [3.551, 6.239, 18.884], [-0.418, 1.05, 21.882], [6.272, 1.052, 23.413], [-0.636, 9.873, 17.708], [3.69, 8.882, 15.286], [8.593, 9.865, 19.237], [3.408, 3.598, 15.782], [1.017, 8.051, 23.414], [7.11, 8.001, 14.785], [5.941, 6.303, 21.604], [0.694, 9.801, 21.597], [6.427, 2.306, 16.915], [5.6, 3.812, 15.797], [3.357, 1.996, 14.699], [8.71, 4.556, 23.359], [8.679, 2.674, 19.196], [8.712, 8.052, 23.354], [7.418, 6.302, 22.987], [3.412, 2.809, 21.408], [8.664, 6.304, 21.398], [6.27, 4.553, 23.417], [2.162, 2.799, 22.992], [7.418, 9.802, 22.984], [4.829, 1.053, 21.892], [8.668, 9.804, 21.398], [2.164, 9.799, 22.99], [-0.654, 8.274, 19.79], [3.726, 0.362, 15.754], [-0.659, 1.056, 19.768], [0.824, 8.071, 18.478], [2.164, 6.299, 22.992], [4.83, 8.054, 21.892], [3.641, 9.669, 19.323], [8.235, -0.373, 14.734], [7.23, 3.717, 18.201], [1.009, 4.173, 17.968], [4.382, 2.064, 17.299], [1.754, 2.533, 18.92], [-0.359, 7.758, 16.271], [0.943, 8.03, 16.47], [8.175, 8.773, 14.948], [6.549, 6.538, 18.4], [4.601, 0.895, 12.583], [1.763, -0.425, 18.911], [9.841, 3.237, 15.069], [4.229, 9.531, 17.41], [8.116, 6.182, 14.041], [1.646, 5.095, 12.083], [6.229, 7.741, 18.935], [2.578, 7.924, 19.506], [9.311, 3.549, 11.798], [3.935, 8.398, 16.528], [-0.101, 5.218, 14.236], [5.41, 4.594, 14.596], [1.353, 3.814, 16.06], [4.07, 4.866, 14.441]]}, "notes_on_the_results": {"known_limit": "Where our DFT code holds a lanthanide's 4f shell in the core, it uses pslibrary's PAW files with an added f projector. That projector was set by agreement with VASP, so a repeat in VASP isn't wholly independent. "}, "run_times": ["melt and quench of 2 cells with the learned potential PET-MAD, 64 runs (164 atoms): 2,184 to 7,458 s each on 4 vCPUs (AMD EPYC, Intel Xeon).", "r²SCAN relaxation in our DFT code, 128 runs (164 atoms): 127 to 865 s each on 16 vCPUs (AMD EPYC, Intel Xeon).", "HSE06 single point in our DFT code, 4 runs (164 atoms): 640 to 742 s each on 16 vCPUs (AMD EPYC, Intel Xeon)."]}